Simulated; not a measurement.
{"material": "amorphous Al₆₂Hf₂₆Ba₁₂ oxide", "family": "amorphous high-κ oxides", "design": {"base": "Al", "second": "Ba", "second_percent": 12, "third": "Hf", "third_percent": 26, "fourth": null, "fourth_percent": 0, "nitrogen": 0}, "nominal_atomic_percent": {"Al": 24.12, "Ba": 4.67, "Hf": 10.12, "O": 61.09}, "method": "The learned potential PET-MAD-S 1.6 cooled 6 melts of about 99 atoms (starting temperature 3800 to 4300 K) at 84 to 95 K/ps, with its pressure corrected to DFT's, to 45% of their starting temperature, and then to 300 K in a few ps. r²SCAN+rVV10 then relaxed each glass's atoms and volume at 0 K. Springs kept the hot anions from pairing. So fast a quench leaves more disorder than a real glass has, and the composition may really crystallise or unmix. VASP then calculated the cells in r²SCAN+rVV10 at one k-point, without spin. A cell counts as relaxed if no force is over 0.15 eV/Å. A learned potential proposes how the ions follow a strain or a field, and directions in which it slides are pinned. That can leave one cell's modulus a fifth too high. The moduli are Voigt's averages, an upper bound. Neighbours are counted within 1.32 times the cation's usual distance to its three nearest anions, and their means are over the cations. The mean bond length averages each kind of bond's median. The formation energy is from the elements' crystals and molecules, whose runs had their own cutoff and k-meshes, with no correction. The electrons' responses are plain r²SCAN's. The spectrum is of independent electrons on a finer mesh, with the empty bands raised by HSE06's shift. Tauc's line is fitted where α is 30,000 to 200,000 per cm, and no gap is given where it ends well below the cells' lowest transitions. The index is at 633 nm, from ε∞ in a finite field, with that spectrum's dispersion.", "check_against_measurements": {"summary": "Against measurements on dense films and bulk glasses of oxides and oxynitrides, this method's mean error, and its root-mean-square error in a change, were: density 1% low and 5% (45 cases); Young's modulus 18% low and 21% (29 cases); index 1% high and 3% (34 cases); dielectric constant κ 3% low and 37% (76 cases); Tauc gap 13% low and 23% (31 cases, and 1 with no value). Over amorphous materials of all sorts, they were 1% high and 2% for 50 bond lengths, and 1% high and 13% for 53 coordination numbers. No formation energy or thermal conductivity was compared.", "properties": {"density": {"bar": "met", "least_change_taken_as_resolved": "12%"}, "Young's modulus": {"bar": "missed, with an error in a change of 21% (23% among films), against a bar of 11% and 64% for predicting no change", "least_change_taken_as_resolved": "26%"}, "refractive index": {"bar": "missed, with an error in a change of 4.1% among films, against a bar of 3.5% and 19% for predicting no change", "least_change_taken_as_resolved": "7%"}, "dielectric constant κ": {"bar": "missed, with an error in a change of 37% (45% among films), against a bar of 15% and 90% for predicting no change", "least_change_taken_as_resolved": "57%"}, "Tauc gap": {"bar": "missed, with an error in a change of 23%, against a bar of 9% and 39% for predicting no change", "least_change_taken_as_resolved": "26%"}, "mean bond length": {"bar": "missed, with an error in a change of 2.7% among films, against a bar of 2% and 22% for predicting no change", "least_change_taken_as_resolved": "4%"}, "mean coordination number": {"bar": "missed, with an error in a change of 13% (15% among films), against a bar of 10% and 69% for predicting no change", "least_change_taken_as_resolved": "17%"}}}, "density_g_per_cm3": {"mean": 5.341, "standard_error": 0.083, "cells": 6}, "youngs_modulus_gpa": {"mean": 118.745, "standard_error": 3.653, "cells": 6}, "refractive_index": {"mean": 1.803, "standard_error": 0.012, "cells": 4}, "static_dielectric_constant": {"mean": 11.509, "standard_error": 0.454, "cells": 4}, "tauc_gap_ev": {"mean": 5.767, "standard_error": 0.108, "cells": 4}, "mean_coordination": {"mean": 5.392, "standard_error": 0.069, "cells": 6}, "mean_bond_length_angstrom": {"mean": 2.072, "standard_error": 0.006, "cells": 6}, "formation_energy_ev_per_atom": {"mean": -3.386, "standard_error": 0.005, "cells": 6}, "reuss_lower_bound_on_youngs_modulus_gpa": 97.798, "neighbours": {"Al": {"O": {"number": 4.5, "median_distance_angstrom": 1.795}}, "Ba": {"O": {"number": 8.071, "median_distance_angstrom": 2.808}}, "Hf": {"O": {"number": 6.283, "median_distance_angstrom": 2.107}}, "O": {"Al": {"number": 1.78, "median_distance_angstrom": 1.795}, "Ba": {"number": 0.621, "median_distance_angstrom": 2.808}, "Hf": {"number": 1.036, "median_distance_angstrom": 2.107}}}, "spectrum": {"note": "Near and below the gap it includes the defect states that so fast a quench leaves.", "photon_energy_ev": [4.8, 5.3, 5.8, 6.3, 6.8, 7.3, 7.8, 8.3, 8.8], "epsilon_2": [0.0, 0.004, 0.056, 0.197, 0.569, 1.238, 2.031, 2.699, 3.066]}, "notes_on_the_results": {"remarks": ["HSE06's highest filled and lowest empty levels at Γ, which may be a defect's, lie 5.63, 5.37, 5.23, 5.24 eV apart in the cells. It puts the six levels on each side of the gap 1.14 eV further apart, on average, than r²SCAN does.", "Tauc's line is fitted to the cells' mean r²SCAN spectrum of independent electrons, raised by that much, where α is 30,000 to 200,000 cm⁻¹. α first reaches 10,000 cm⁻¹ at 5.95 eV and 100,000 cm⁻¹ at 6.90 eV.", "The cells' own indices are 1.805, 1.825, 1.813, 1.771, and those cells' mean density is 5.397 g/cm³."]}, "run_times": ["melt and quench on the learned potential PET-MAD-S 1.6 (with VASP's single points, to correct its pressure), 6 runs (98 to 100 atoms): 2,876 to 5,854 s each on 4 vCPUs (AMD EPYC, Intel Xeon).", "r²SCAN+rVV10 relaxation in VASP, 6 runs (98 to 100 atoms): 191 to 1,172 s each on 16 vCPUs (AMD EPYC, Intel Xeon).", "r²SCAN response to a field in VASP, 4 runs (98 to 100 atoms): 1,277 to 1,869 s each on 16 vCPUs (AMD EPYC).", "r²SCAN+rVV10 force constants in VASP, 4 runs (98 to 100 atoms): 543 to 624 s each on 16 vCPUs (AMD EPYC).", "r²SCAN+rVV10 elastic constants in VASP, 6 runs (98 to 100 atoms): 809 to 1,422 s each on 16 vCPUs (AMD EPYC, Intel Xeon).", "HSE06 levels in VASP, 4 runs (98 to 100 atoms): 201 to 310 s each on 16 vCPUs (AMD EPYC).", "r²SCAN optical spectrum in VASP, 4 runs (98 to 100 atoms): 279 to 937 s each on 16 vCPUs (AMD EPYC)."]}